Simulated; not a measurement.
{"formula": "SrBiO2Cl", "space_group": "Cmcm", "property": "Bader charges", "method": {"name": "r²SCAN, with Bader's analysis of the density", "program": "our DFT code", "known_error": "In our tests on over 100 crystals, our DFT code's and VASP's mean charges of an element differed by 0.01 e in the median, and by about 0.3 e at most, in perchlorates, where our DFT code's match a calculation with all the electrons."}, "notes": ["A Bader charge is not an oxidation state: in a salt it's usually smaller, and in an alloy it also counts how the atoms share the space.", "Our own script averages the atoms' charges, and gives any maximum of the density on a bond between two like atoms of a non-metal or metalloid to those atoms.", "The values leave out spin–orbit coupling.", "The remaining notes are on the crystal's structure and ground state.", "With spin–orbit coupling a gap in r²SCAN is usually too narrow, so it needn't be nearer the real one than the gap without."], "structure": {"cell": {"a": 5.734, "b": 12.461, "c": 5.612}, "sites": [["Sr", "4c", 0, 0.1096, 0.25], ["Bi", "4c", 0, 0.4182, 0.25], ["O", "8e", 0.267, 0, 0], ["Cl", "4c", 0, 0.7556, 0.25]], "relaxed_in": "r²SCAN", "starting_structure": "a calculated one from the Materials Project"}, "values": {"mean_charges_e": {"Sr": 1.64, "Bi": 1.81, "O": -1.3, "Cl": -0.84}, "mean_basin_volumes_Å3": {"Sr": 18.1, "Bi": 21.3, "O": 14.5, "Cl": 32.0}}, "ground_state": {"method": "r²SCAN", "program": "our DFT code", "energy_above_hull_meV_per_atom": 0, "magnetic_order": "none"}, "notes_on_the_results": {"notes": ["The remaining notes are on the crystal's structure and ground state.", "Without spin–orbit coupling, a wide gap in r²SCAN of an oxide of Bi is typically within about 10% of the measured edge of absorption."]}, "run_times": {"this_property": ["Our DFT code, r²SCAN single point with Bader charges (10 atoms, 200 k-points): 12 s on 4 vCPUs (AMD EPYC)."]}}